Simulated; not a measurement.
{"formula": "NiSb", "space_group": "P6_3/mmc", "property": "relaxed structure and formation energy", "method": {"name": "r²SCAN", "program": "dft", "known_error": "On compounds other than oxides and halides in our tests, it missed measured formation enthalpies by 0.06 eV per atom and volumes by 1.6% on average."}, "notes": ["A learned potential took the relaxation's first steps, and DFT finished it. No distortion of lower symmetry was looked for, except any that an order of spins or orbitals brings, so the crystal may be unstable against one.", "The values with spin–orbit coupling rest on a further run, with no atom moved. All the others leave it out.", "The hull is built from a list of measured and predicted phases of these elements, in the same method. Most of those were relaxed by a learned potential and then loosely by DFT, which in a few left the potential's cell as it was.", "In our tests the cohesive energies of 22 transition metals missed by 0.4 eV per atom on average, and a compound carries its elements' errors in proportion.", "The states at the Fermi level are averaged over about 0.1 eV.", "The formation energy is relative to ferromagnetic fcc Ni and rhombohedral Sb.", "The relaxed crystal is itself among the listed phases, one from the Materials Project."], "values": {"formation_energy_eV_per_atom": -0.255, "energy_above_hull_meV_per_atom": 0, "cohesive_energy_eV_per_atom": 3.85, "band_gap_eV": 0.0, "states_at_fermi_level_per_eV_per_atom": 0.43, "unenhanced_sommerfeld_coefficient_mJ_per_K2_per_mol_of_atoms": 1.01, "density_g_per_cm3": 8.75, "volume_Å3_per_atom": 17.12, "magnetic_order": "none", "formation_energy_with_spin_orbit_eV_per_atom": -0.25, "band_gap_with_spin_orbit_eV": 0.0, "states_at_fermi_level_with_spin_orbit_per_eV_per_atom": 0.43, "dimensions_of_bonding": 3, "is_polar": false, "nearest_neighbours_Å": {"Ni–Ni": 2.56, "Ni–Sb": 2.61}, "neighbours": {"Ni": "2 Ni at 2.56 Å and 6 Sb at 2.61 Å", "Sb": "6 Ni at 2.61 Å"}, "shortest_distances_of_other_pairs_Å": {"Sb–Sb": 3.42}, "lowest_mixture_of_other_formulas": [{"formula": "Ni11Sb8", "space_group": "C2/c", "share_of_atoms": 0.679, "formation_energy_eV_per_atom": -0.173, "structure_is_by_analogy": true}, {"formula": "NiSb2", "space_group": "Pnnm", "share_of_atoms": 0.321, "formation_energy_eV_per_atom": -0.193, "structure_is_from": "the Materials Project"}], "energy_above_that_mixture_meV_per_atom": -76}, "measured": ["Measured at an unlisted temperature: a = 3.935 Å and c = 5.136 Å (Acta Chemica Scandinavica 23, 2621, 1969; COD 1538728). The relaxed volume is 0.5% smaller.", "The measured enthalpy of formation is −0.366 ± 0.019 eV per atom, at 298 K, by direct synthesis calorimetry, taken here to be of the form with space group P6_3/mmc (Meschel and Nash, Journal of Alloys and Compounds, 2020).", "Measurements find no magnetic order (quoted by Taylor et al., arXiv:1504.07145, 2015).", "The measured hardness is 5.1 GPa, a mean Vickers hardness, by microindentation, on polished sections of the mineral (Young, thesis, 1961).", "The measured melting point is 1423 K (quoted by Romaka et al., Chemistry of Metals and Alloys, 2024).", "A measured enthalpy of formation is usually for about 298 K, and from the elements in their standard states. It includes zero-point motion and the heat that the compound and its elements take up from 0 K, which a calculated formation energy leaves out.", "Measured: density 8.23 g/cm³ (breithauptite, specific gravity).", "Measured: density 8.23 g/cm³ (hexagonal).", "Measured: density 8.639 g/cm³ (breithauptite, niccolite type, 298 K, X-ray diffraction).", "Measured: formation enthalpy -70.61 kJ/mol (powder, 298 K, high-temperature direct synthesis calorimetry).", "Measured: formation enthalpy -66.2 kJ/mol, or -0.343 eV/atom (γ).", "Measured: formation enthalpy -66.2 kJ/mol (γ).", "Measured: volume 17.28 Å³/atom (diffraction)."], "structure": {"cell": {"a": 3.931, "c": 5.12}, "sites": [["Ni", "2a", 0, 0, 0], ["Sb", "2c", "1/3", "2/3", 0.25]], "relaxed_in": "r²SCAN", "before_relaxation": {"source": "a measured one from the Crystallography Open Database", "space_group": "P6_3/mmc", "cell": {"a": 3.935, "c": 5.136}, "sites": [["Ni", "2a", 0, 0, 0], ["Sb", "2c", "1/3", "2/3", 0.25]]}}, "notes_on_the_results": {"notes": ["Learned potentials relaxed some other structures of this formula and put them higher, and DFT didn't calculate them. The nearest is in space group Cm, and is estimated to lie about 60 meV per atom higher.", "No lower state came from starting with parallel spins."]}, "run_times": {"relaxation_and_ground_state": ["r²SCAN single point, 4 runs (4 atoms): from 2 s (567 k-points, light settings) to 9 s (567 k-points, spin-polarised, light settings) on 4 vCPUs (AMD EPYC), summing to 20 s.", "r²SCAN relaxation (4 atoms, 800 k-points, 4 steps): 9 s on 4 vCPUs (AMD EPYC).", "r²SCAN relaxation (4 atoms, 3,757 k-points, 4 steps): 15 s on 16 vCPUs (Intel Xeon).", "r²SCAN single point with band energies (4 atoms, 800 k-points, bands at 255 k-points): 6 s on 4 vCPUs (AMD EPYC).", "r²SCAN single point with density of states (4 atoms, 2,475 k-points): 8 s on 4 vCPUs (AMD EPYC).", "r²SCAN+SOC single point with density of states (4 atoms, 2,475 k-points): 27 s on 16 vCPUs (Intel Xeon).", "Together these used 14 vCPU-minutes."]}}